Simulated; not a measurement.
{"formula": "GdInF6", "space_group": "Fm-3m", "property": "band gap", "method": {"name": "HSE06, without phonons or spin–orbit coupling", "program": "dft", "known_error": "In our tests on 19 halides to which it gave over 6 eV, HSE06 was 2 eV narrower than the measured gap on average."}, "notes": ["The least direct gap is taken within one spin.", "HSE06 with spin–orbit coupling isn't set up here for magnets.", "Spin–orbit coupling, which is left out, may change this gap.", "The remaining notes are on the crystal's structure and ground state.", "r²SCAN can choose the wrong magnetic order, or give one to a crystal that really has none."], "caution": "The crystal's structure or ground state is in some doubt; see the notes after the results.", "values": {"band_gap_eV": 7.95, "gap_type": "indirect", "valence_top_at": "L", "conduction_bottom_at": "Γ", "least_direct_gap_eV": 8.22, "least_direct_gap_at": "Γ", "band_gap_with_spin_orbit_eV": null}, "structure": {"cell": {"a": 8.583}, "sites": [["Gd", "4a", 0, 0, 0], ["In", "4b", 0.5, 0.5, 0.5], ["F", "24e", 0.2584, 0, 0]], "relaxed_in": "r²SCAN", "starting_structure": "a calculated one from the Alexandria database"}, "ground_state": {"method": "r²SCAN", "program": "dft", "energy_above_hull_meV_per_atom": 71, "band_gap_eV": 6.17, "magnetic_order": "ferromagnetic", "kind_of_order_is_decided_in_this_method": false}, "notes_on_the_results": {"notes": ["Both edges belong to the majority spin.", "The remaining notes are on the crystal's structure and ground state.", "The magnetic order is undecided, since the lowest states are too close to rank with confidence.", "The gap depends on the order: in r²SCAN and on the same k-points, another state, with opposed spins and no net moment, has a gap that is 0.06 eV wider."]}, "run_times": {"this_property": ["HSE06 single point with band energies (8 atoms, 3×3×3 k-mesh, bands at 4 k-points, spin-polarised): 28 s on 16 vCPUs (Intel Xeon)."]}}